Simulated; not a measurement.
{"formula": "Ga2AlCrS6", "space_group": "C2/c", "property": "Bader charges", "method": {"name": "r²SCAN, with Bader's analysis of the density", "program": "our DFT code", "known_error": "In our tests on over 100 crystals, our DFT code's and VASP's mean charges of an element differed by 0.01 e in the median, and by about 0.3 e at most, in perchlorates, where our DFT code's match a calculation with all the electrons."}, "notes": ["A Bader charge is not an oxidation state: in a salt it's usually smaller, and in an alloy it also counts how the atoms share the space.", "Our own script averages the atoms' charges, and gives any maximum of the density on a bond between two like atoms of a non-metal or metalloid to those atoms.", "The remaining notes are on the crystal's structure and ground state.", "r²SCAN can choose the wrong magnetic order, or give one to a crystal that really has none."], "caution": "The crystal's structure or ground state is in some doubt; see the notes after the results.", "structure": {"cell": {"a": 11.611, "b": 10.672, "c": 6.2, "beta": 100.48}, "sites": [["Ga", "8f", 0.1836, 0.0939, 0.3001], ["Al", "4e", 0, 0.7604, 0.25], ["Cr", "4e", 0, 0.4113, 0.25], ["S", "8f", 0.1099, 0.413, 0.6221], ["S", "8f", 0.1199, 0.2649, 0.1018], ["S", "8f", 0.1282, 0.0893, 0.63]], "relaxed_in": "r²SCAN", "starting_structure": "a calculated one from the Alexandria database"}, "values": {"mean_charges_e": {"Ga": 1.35, "Al": 2.37, "Cr": 1.43, "S": -1.08}, "mean_basin_volumes_Å3": {"Ga": 12.3, "Al": 4.6, "Cr": 9.9, "S": 24.9}}, "ground_state": {"method": "r²SCAN", "program": "our DFT code", "energy_above_hull_meV_per_atom": 40, "magnetic_order": "antiferromagnetic"}, "notes_on_the_results": {"notes": ["The remaining notes are on the crystal's structure and ground state.", "Without a U, the gap in r²SCAN of a compound with moments on an open d shell can be several times too narrow."]}, "run_times": {"this_property": ["Our DFT code, r²SCAN single point with Bader charges (40 atoms, 54 k-points, spin-polarised): 44 s on 16 vCPUs (AMD EPYC)."]}}